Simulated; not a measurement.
{"formula": "Li3Y3HfSe8", "space_group": "R-3m", "property": "band gap", "method": {"name": "HSE06, without phonons or spin–orbit coupling, but for the values that name the coupling", "program": "dft", "known_error": "In our tests on 150 semiconductors to which it gave 1 to 4 eV, HSE06 missed the measured gap by 0.3 eV on average, and was up to about 1 eV too narrow in ionic ones."}, "notes": ["HSE06's band edges were sought on its k-mesh, at points where the ground state's bands lie at or near their edges, and where its own levels pointed to a narrower gap. So a place that symmetry doesn't fix is usually taken from those bands, and is only rough.", "The change that spin–orbit coupling makes to the gap is from HSE06 made self-consistent with it.", "In our tests on 16 gaps under 4 eV, HSE06 with the coupling was 0.2 eV narrower than measured on average, and it can be 1 eV narrower in an ionic crystal.", "Coordinates of k are in the reciprocal axes of the conventional cell."], "values": {"band_gap_eV": 2.11, "gap_type": "indirect, but nearly direct", "valence_top_at": "near k = (0.09, 0.08, 0)", "conduction_bottom_at": "Γ", "least_direct_gap_eV": 2.12, "least_direct_gap_at": "Γ", "band_gap_with_spin_orbit_eV": 1.97, "gap_type_with_spin_orbit": "direct, or nearly so", "least_direct_gap_with_spin_orbit_eV": 1.97}, "structure": {"cell": {"a": 8.045, "c": 19.443}, "sites": [["Li", "9d", 0.5, 0, 0.5], ["Y", "9e", 0.5, 0, 0], ["Hf", "3a", 0, 0, 0], ["Se", "6c", 0, 0, 0.249], ["Se", "18h", 0.1577, 0.8423, 0.0807]], "relaxed_in": "r²SCAN", "starting_structure": "a calculated one from the Alexandria database"}, "ground_state": {"method": "r²SCAN", "program": "dft", "energy_above_hull_meV_per_atom": 3, "band_gap_eV": 1.69, "band_gap_with_spin_orbit_eV": 1.57, "magnetic_order": "none"}, "notes_on_the_results": {"notes": ["At their nearest, the two edges' k-points lie 0.13 Å⁻¹ apart."]}, "run_times": {"this_property": ["HSE06 single point with band energies, 2 runs (15 atoms): 27 s (16 k-points, bands at 1 k-point) and 84 s (3×3×3 k-mesh, bands at 4 k-points) on 16 vCPUs (Intel Xeon).", "HSE06+SOC single point with band energies (15 atoms, 16 k-points, bands at 1 k-point): 2.5 min on 32 vCPUs (Intel Xeon).", "Together these used 1.8 vCPU-hours."]}}